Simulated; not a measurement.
{"formula": "PtInSn", "space_group": "F-43m", "property": "Mössbauer parameters", "of": {"nucleus": "119Sn"}, "method": {"name": "r²SCAN", "program": "dft", "known_error": "In our tests its isomer shifts missed 27 measured ones by 0.12 mm/s on average, and its splittings were typically a quarter off, and too large for tin(II)."}, "notes": ["The parameters are for atoms at rest. Velocities are for the γ ray of 23.87 keV.", "The isomer shift is against CaSnO₃ or SnO₂, from the density at the nucleus by a straight line that is fitted to the measured shifts of 27 sites. How well it ranks similar crystals hasn't been tested.", "The values leave out spin–orbit coupling."], "values": {"sites": {"Sn": {"isomer_shift_mm_per_s": 1.94, "quadrupole_splitting_mm_per_s": 0}}}, "structure": {"cell": {"a": 6.429}, "sites": [["Pt", "4a", 0, 0, 0], ["In", "4c", 0.25, 0.25, 0.25], ["Sn", "4d", 0.75, 0.75, 0.75]], "relaxed_in": "r²SCAN", "starting_structure": "a calculated one from the Open Quantum Materials Database"}, "ground_state": {"method": "r²SCAN", "program": "dft", "energy_above_hull_meV_per_atom": 0, "magnetic_order": "none"}, "notes_on_the_results": {"notes": ["By Löwdin's projections, Sn's valence shell holds 1.38 s and 2.54 p electrons. These counts move charge from anions to cations, so they compare only between sites with like neighbours, and to about 0.03 electron. In a few test crystals an s electron was worth about +3.6 mm/s of shift, and a p electron −0.4."]}, "run_times": {"this_property": ["r²SCAN single point with electric field gradients, 2 runs (3 atoms): 15 s (18×18×18 k-mesh) and 27 s (25×25×25 k-mesh) on 4 vCPUs (AMD EPYC).", "r²SCAN single point (3 atoms, 15×15×15 k-mesh): 10 s on 4 vCPUs (AMD EPYC).", "Together these used 3.5 vCPU-minutes."]}}